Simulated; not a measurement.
{"formula": "TiP2S6", "space_group": "Fdd2", "property": "phonon spectrum", "method": {"name": "harmonic phonons by finite displacements in r²SCAN", "program": "The DFT code for the forces and phonopy 4.13 for the dynamical matrices, with our own scripts for the force constants, their interpolation and the sums", "known_error": "In our tests of r²SCAN on insulators without moments, the highest optical frequency at Γ, without any longitudinal shift, was typically 1.3% from the measured one (91 crystals) and the entropy at 298 K 1.2% (62), with nine in ten within about 6 and 4%, but one soft polar mode was 30% too low. Those tests had phonopy's usual interpolation, and not this one, which hasn't been tested against measurement. It's least sure for the softest sound waves, which it can make too stiff or too soft, and so for the displacements, above all in layers, chains or molecules."}, "notes": ["The force constants are from frozen waves at 5 distinct wavevectors, on a superlattice that is at least 13 Å across. One further wave was calculated apart, and the interpolation doesn't use it.", "The LO–TO splitting is from Born charges and ε∞ found by perturbation theory with r²SCAN.", "The sums over the modes are given whether or not the crystal survives to each temperature, and leave out anharmonicity and thermal expansion.", "An instability between the calculated wavevectors could be missed, as could a weak one to a uniform strain.", "The Debye temperature is that of a Debye spectrum with the same mean frequency, and can lie far from the usual one, which rests on the sound waves.", "Wavevectors q are in the reciprocal axes of the conventional cell. After ≡ comes the shortest equivalent one.", "The remaining notes are on the crystal's structure and ground state.", "The gap in r²SCAN is typically 20 to 30% too narrow, by our tests."], "caution": "The crystal's structure or ground state is in some doubt; see the notes after the results.", "values": {"has_imaginary_modes": false, "highest_frequency_cm-1": 619, "optical_frequencies_at_gamma_cm-1": [40, 54, 81, 84, 94, 96, 96, 110, 129, 131, 136, 136, 147, 156, 166, 177, 180, 184, 185, 194, 213, 216, 226, 239, 241, 251, 270, 272, 274, 284, 287, 291, 295, 322, 326, 335, 348, 385, 387, 451, 454, 539, 552, 570, 575, 587, 597, 597, 605, 605, 619], "frequencies_at_zone_boundary_cm-1": {"q = (0, 0, 1)": [15, 15, 46, 46, 74, 74, 84, 84, 101, 101, 104, 104, 132, 132, 144, 144, 161, 161, 178, 178, 187, 187, 214, 214, 215, 215, 243, 243, 259, 259, 276, 276, 285, 285, 306, 306, 333, 333, 346, 346, 390, 390, 453, 453, 549, 549, 573, 573, 596, 596, 605, 605, 618, 618], "q = (1/2, 1/2, 1/2)": [19, 32, 56, 62, 66, 72, 84, 92, 103, 106, 112, 120, 121, 128, 131, 150, 153, 157, 175, 176, 182, 190, 211, 214, 217, 222, 241, 243, 252, 262, 269, 277, 286, 289, 298, 318, 325, 334, 335, 348, 386, 388, 453, 456, 541, 548, 575, 579, 593, 595, 599, 606, 610, 612], "q = (1, 0, 0) ≡ (0, 1, 1)": [29, 29, 55, 55, 68, 68, 89, 89, 114, 114, 122, 122, 125, 125, 134, 134, 151, 151, 175, 175, 186, 186, 214, 214, 222, 222, 242, 242, 253, 253, 272, 272, 280, 280, 314, 314, 333, 333, 344, 344, 389, 389, 455, 455, 545, 545, 573, 573, 598, 598, 602, 602, 614, 614], "q = (0, 1, 0)": [44, 44, 62, 62, 75, 75, 90, 90, 99, 99, 120, 120, 125, 125, 131, 131, 155, 155, 171, 171, 188, 188, 215, 215, 221, 221, 247, 247, 252, 252, 274, 274, 281, 281, 316, 316, 326, 326, 345, 345, 388, 388, 455, 455, 544, 544, 579, 579, 595, 595, 601, 601, 613, 613]}, "dispersion_cm-1": {"(ζ, 0, 0)": {"ζ = 0": [0, 0, 0, 40, 54, 81, 84, 94, 96, 96, 112, 129, 131, 137, 137, 147, 156, 167, 177, 180, 184, 185, 194, 213, 216, 226, 239, 241, 251, 270, 272, 274, 287, 291, 295, 311, 322, 335, 341, 348, 385, 387, 454, 454, 539, 552, 570, 578, 587, 597, 597, 605, 608, 619], "ζ = 1/2*": [23, 34, 42, 66, 73, 83, 83, 86, 96, 97, 107, 126, 128, 132, 136, 144, 151, 164, 175, 175, 185, 188, 203, 211, 218, 225, 240, 243, 256, 266, 267, 271, 283, 293, 303, 312, 329, 333, 335, 345, 386, 387, 453, 456, 540, 549, 572, 578, 591, 598, 598, 607, 610, 612], "ζ = 1": [29, 29, 55, 55, 68, 68, 89, 89, 114, 114, 122, 122, 125, 125, 134, 134, 151, 151, 175, 175, 186, 186, 214, 214, 222, 222, 242, 242, 253, 253, 272, 272, 280, 280, 314, 314, 333, 333, 344, 344, 389, 389, 455, 455, 545, 545, 573, 573, 598, 598, 602, 602, 614, 614]}, "(0, ζ, 0)": {"ζ = 0": [0, 0, 0, 40, 54, 81, 85, 94, 96, 96, 110, 129, 131, 136, 137, 147, 159, 166, 177, 180, 184, 185, 194, 213, 216, 226, 240, 241, 251, 270, 272, 284, 287, 290, 291, 322, 326, 326, 345, 348, 385, 387, 451, 456, 539, 552, 575, 583, 587, 597, 597, 605, 607, 619], "ζ = 1/2*": [27, 38, 41, 66, 73, 74, 88, 92, 95, 97, 104, 112, 127, 134, 140, 148, 154, 163, 173, 176, 183, 188, 202, 216, 219, 224, 242, 246, 247, 260, 273, 283, 285, 287, 305, 322, 325, 326, 344, 344, 386, 387, 452, 456, 541, 549, 576, 582, 589, 598, 599, 604, 609, 616], "ζ = 1": [44, 44, 62, 62, 75, 75, 90, 90, 99, 99, 120, 120, 125, 125, 131, 131, 155, 155, 171, 171, 188, 188, 215, 215, 221, 221, 247, 247, 252, 252, 274, 274, 281, 281, 316, 316, 326, 326, 345, 345, 388, 388, 455, 455, 544, 544, 579, 579, 595, 595, 601, 601, 613, 613]}, "(0, 0, ζ)": {"ζ = 0": [0, 0, 0, 40, 54, 81, 84, 94, 96, 96, 110, 129, 131, 136, 137, 147, 156, 166, 177, 180, 184, 189, 194, 213, 216, 226, 239, 251, 252, 270, 272, 274, 284, 291, 295, 318, 326, 335, 341, 348, 387, 394, 451, 454, 546, 552, 570, 575, 595, 597, 605, 605, 618, 619], "ζ = 1/2*": [8, 17, 39, 40, 51, 83, 84, 92, 97, 99, 106, 121, 130, 135, 140, 147, 158, 165, 177, 179, 185, 188, 202, 213, 215, 224, 240, 247, 254, 266, 273, 274, 282, 292, 296, 314, 328, 335, 343, 348, 388, 393, 452, 454, 547, 551, 571, 574, 595, 597, 605, 605, 618, 619], "ζ = 1": [15, 15, 46, 46, 74, 74, 84, 84, 101, 101, 104, 104, 132, 132, 144, 144, 161, 161, 178, 178, 187, 187, 214, 214, 215, 215, 243, 243, 259, 259, 276, 276, 285, 285, 306, 306, 333, 333, 346, 346, 390, 390, 453, 453, 549, 549, 573, 573, 596, 596, 605, 605, 618, 618]}}, "density_of_states": {"bin_width_cm-1": 40, "percent_of_modes": [3, 7, 11, 11, 8, 8, 11, 7, 7, 4, 0, 4, 0, 4, 8, 7]}, "mean_frequency_cm-1": 277, "mean_frequency_by_element_cm-1": {"Ti": 229, "P": 403, "S": 244}, "debye_temperature_of_the_mean_frequency_K": 532, "widest_gap_cm-1": 83, "branch_groups": [{"branches": 26, "range_cm-1": [0, 226], "kinetic_energy_percent": {"S": 75, "P": 14, "Ti": 11}}, {"branches": 14, "range_cm-1": [239, 350], "kinetic_energy_percent": {"S": 70, "Ti": 21}}, {"branches": 2, "range_cm-1": [385, 394], "kinetic_energy_percent": {"S": 78, "P": 21}}, {"branches": 2, "range_cm-1": [451, 456], "kinetic_energy_percent": {"S": 74, "P": 24}}, {"branches": 2, "range_cm-1": [539, 552], "kinetic_energy_percent": {"P": 70, "S": 30}}, {"branches": 8, "range_cm-1": [570, 619], "kinetic_energy_percent": {"P": 60, "S": 39}}], "zero_point_energy_meV_per_atom": 51.6, "vibrational_free_energy_meV_per_atom": {"50 K": 51, "100 K": 48, "200 K": 34, "298 K": 11, "600 K": -98, "1000 K": -300}, "vibrational_entropy_J_per_K_mol_atoms": {"50 K": 3.1, "100 K": 8.5, "200 K": 18.5, "298 K": 26.3, "600 K": 42.0, "1000 K": 54.4}, "isochoric_heat_capacity_J_per_K_mol_atoms": {"50 K": 5.1, "100 K": 11.0, "200 K": 17.7, "298 K": 20.8, "600 K": 23.7, "1000 K": 24.5}, "isochoric_specific_heat_at_298_K_J_per_g_K": 0.621, "mean_on_site_force_constant_N_per_m": {"Ti": 184, "P": 374, "S": 159}, "rms_displacement_along_one_axis_at_298_K_Å": {"Ti": 0.133, "P": 0.133, "S": 0.153}, "rms_displacement_along_one_axis_at_0_K_Å": {"Ti": 0.05, "P": 0.052, "S": 0.061}, "rms_displacement_by_axis_at_298_K_Å": {"Ti": {"a": 0.15, "b": 0.131, "c": 0.115}, "P": {"a": 0.148, "b": 0.129, "c": 0.121}, "S": {"a": 0.163, "b": 0.152, "c": 0.143}}}, "structure": {"cell": {"a": 7.944, "b": 11.28, "c": 21.172}, "sites": [["Ti", "8a", 0, 0, 0], ["P", "16b", 0.1086, 0.0626, 0.1634], ["S", "16b", 0.0188, 0.2292, 0.1738], ["S", "16b", 0.0308, 0.2723, 0.3293], ["S", "16b", 0.016, 0.2157, 0.9864]], "relaxed_in": "r²SCAN", "starting_structure": "a measured one from the Crystallography Open Database"}, "ground_state": {"method": "r²SCAN", "program": "dft", "energy_above_hull_meV_per_atom": 0, "magnetic_order": "none"}, "notes_on_the_results": {"notes": ["For the interpolation, each force constant, apart from the dipoles' part, which is summed by Ewald's method, is shared among its pair's periodic images, with weights that fall as the seventh power of their distance, and the shares are then adjusted to meet Born and Huang's conditions of rotational invariance and zero stress. That leaves the modes at the superlattice's own wavevectors as they were calculated.", "Calculated apart, the lowest mode is 13 cm⁻¹ at q = (1/3, 0, 0), where the interpolation gives 16.", "The optical frequencies at Γ are without the shift of the longitudinal modes, which takes none above the highest.", "The zone's boundary is listed only where a wave doubles the cell. The softest mode there has 69% of its kinetic energy on S, 18% on P and 13% on Ti. S moves furthest.", "The dispersion's lines are in the reciprocal axes of the conventional cell, and run from Γ up to the wave that doubles the primitive cell. A point with * is interpolated, which is least sure for the lowest branches, and can make a real mode imaginary, or an imaginary one real. At ζ = 0 the longitudinal modes have their shift for that direction.", "The remaining notes are on the crystal's structure and ground state.", "Its volume ends 9% larger and its cell's a ends 7% longer than in the measured structure from which it began, which is beyond the usual error."]}, "run_times": {"this_property": ["r²SCAN single point, 2 runs (18 atoms, 72 k-points): 33 to 44 s each on 4 vCPUs (AMD EPYC).", "r²SCAN single point, 138 runs: from 14 s (18 atoms, 72 k-points) to 2.3 min (108 atoms, 12 k-points) on 16 vCPUs, summing to 82 min.", "r²SCAN DFPT permittivity and Born charges with their ground state (18 atoms, 32 k-points, further k-points of its own for the field's response): 19 s on 16 vCPUs (AMD EPYC).", "phonopy, phonon spectrum and thermal properties from given force constants (18 atoms): 5 s on 4 vCPUs (AMD EPYC).", "phonopy, phonon spectrum and thermal properties from given force constants (18 atoms): 41 s on 1 vCPU (Intel Xeon).", "phonopy, phonon density of states from given force constants (18 atoms): 12 s on 1 vCPU (Intel Xeon).", "phonopy, phonon dispersion from given force constants (18 atoms): 1 s on 1 vCPU (Intel Xeon).", "Together these used 22 vCPU-hours."]}}